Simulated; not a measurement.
{"formula": "TiB", "space_group": "Pnma", "property": "relaxed structure and ground state", "method": {"name": "r²SCANh", "program": "dft", "in_general": "The crystal is relaxed with density functional theory in a plane-wave PAW code, using r²SCANh, a hybrid of r²SCAN with a tenth of exact exchange, with spin. DFT starts from a learned potential's guess (PET-MAD or PET-OMat) where that lies near the starting structure, and from the starting structure too where the guess goes far. A few collinear magnetic orders are tried wherever a moment survives, and the relaxation keeps the starting symmetry unless such an order lowers it. All this is at 0 K, for perfectly ordered crystals, without zero-point energy, spin–orbit coupling, a Hubbard U or long-range dispersion forces. Here r²SCAN relaxes each crystal first and searches its magnetic orders. r²SCANh then relaxes it again on a coarser k-mesh, and its energy is corrected to the usual mesh by the change that r²SCAN shows between the two. That leaves an error of about 2 meV per atom in an insulator, and up to 20 in a metal. Where both functionals give a crystal no moments and a gap of over 0.15 eV, and r²SCAN shows that the coarser mesh displaces its structure, that is corrected in the same way."}, "notes": ["r²SCANh began from r²SCAN's result, and ran on a coarser k-mesh. Its energy is corrected to the usual mesh by the change that r²SCAN shows between the two, which in a metal leaves it uncertain by 5 to 20 meV per atom."], "structure": {"cell": {"a": 6.087, "b": 3.039, "c": 4.549}, "sites": [["Ti", "4c", 0.1769, 0.25, 0.1235], ["B", "4c", 0.0299, 0.25, 0.6003]], "relaxed_in": "r²SCANh", "starting_structure": "a measured one from the Crystallography Open Database", "before_relaxation": {"space_group": "Pnma", "cell": {"a": 6.12, "b": 3.06, "c": 4.56}, "sites": [["Ti", "4c", 0.177, 0.25, 0.123], ["B", "4c", 0.029, 0.25, 0.603]]}}, "values": {"volume_Å3_per_atom": 10.52, "density_g_per_cm3": 4.63, "band_gap_eV": 0.0, "magnetic_order": "none"}, "measured": ["Measured at an unlisted temperature: a = 6.120 Å, b = 3.060 Å and c = 4.560 Å (Wyckoff, Crystal Structures, volume 1, 1963; COD 9008946). The relaxed volume is 1.5% smaller. In the measured cell, the relaxed fractional coordinates put every atom within 0.02 Å of its measured place."], "notes_on_the_results": {"notes": ["Relaxed TiB: space group Pnma, 8 atoms in the primitive cell, 10.52 Å³ per atom, 4.63 g/cm³", "Neighbours: Ti has 7 B at 2.34 to 2.54 Å and 10 Ti at 2.86 to 3.25 Å. B has 2 B at 1.81 Å (114° apart) and 7 Ti at 2.34 to 2.54 Å.", "Formation energy: −0.931 eV per atom, from hcp Ti (space group P6_3/mmc) and α-rhombohedral B (space group R-3m).", "Magnetism: no moments. No lower state with moments came from a search in r²SCAN, or from a start with high spins in r²SCANh.", "r²SCAN had relaxed the crystal to 10.59 Å³ per atom.", "Band gap (r²SCANh): none, so it is a metal."]}, "run_times": {"this_calculation": ["r²SCAN single point, 7 runs (8 atoms): from 3 s (128 k-points) to 7 s (1,008 k-points) on 4 vCPUs (AMD EPYC), summing to 38 s.", "r²SCAN relaxation (8 atoms, 432 k-points, 7 steps): 5 s on 16 vCPUs (AMD EPYC).", "r²SCANh single point, 3 runs (8 atoms, 128 k-points): from 23 s to 77 s (spin-polarised) on 16 vCPUs (AMD EPYC), summing to 2.9 min.", "r²SCANh relaxation (8 atoms, 128 k-points, 5 steps): 3.0 min on 16 vCPUs (Intel Xeon).", "Together these used 99 vCPU-minutes."]}}